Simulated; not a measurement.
{"formula": "FrAcO2", "space_group": "P6_3/mmc", "property": "relaxed structure and formation energy", "method": {"name": "r²SCAN", "program": "dft", "known_error": "On oxides and halides in our tests, it missed measured formation enthalpies by 0.07 eV per atom and volumes by 1% on average."}, "notes": ["A learned potential took the relaxation's first steps, and DFT finished it. No distortion of lower symmetry was looked for, except any that an order of spins or orbitals brings, so the crystal may be unstable against one.", "The values with spin–orbit coupling rest on a further run, with no atom moved. All the others leave it out.", "The hull is built from a list of measured and predicted phases of these elements, in the same method. Most of those were relaxed by a learned potential and then loosely by DFT, which in a few left the potential's cell as it was.", "The formation energy is relative to bcc Fr (a calculated form, as the solid has never been made), fcc Ac and O₂ molecules.", "Our list of phases has no other structure of this formula, so none was compared.", "Nearly all the compounds of Fr from which the hull is built are copies of like elements' compounds, so a missing competing phase is likelier than usual.", "The gap in r²SCAN is typically 20 to 30% too narrow, by our tests.", "With spin–orbit coupling a gap in r²SCAN is usually too narrow, so it needn't be nearer the real one than the gap without."], "structure": {"cell": {"a": 3.924, "c": 14.115}, "sites": [["Fr", "2c", "1/3", "2/3", 0.25], ["Ac", "2a", 0, 0, 0], ["O", "4f", "1/3", "2/3", 0.5854]], "relaxed_in": "r²SCAN", "before_relaxation": {"source": "a guess, made by putting other elements into another crystal's structure, with its cell estimated from like compounds, by learned potentials and a fit to DFT's volumes", "space_group": "P6_3/mmc", "cell": {"a": 3.927, "c": 14.124}, "sites": [["Fr", "2c", "1/3", "2/3", 0.25], ["Ac", "2a", 0, 0, 0], ["O", "4f", "1/3", "2/3", 0.5865]]}}, "values": {"formation_energy_eV_per_atom": -2.676, "energy_above_hull_meV_per_atom": 0, "band_gap_eV": 3.01, "gap_is_direct": false, "least_direct_gap_eV": 3.26, "density_g_per_cm3": 8.5, "volume_Å3_per_atom": 23.53, "magnetic_order": "none", "formation_energy_with_spin_orbit_eV_per_atom": -2.679, "band_gap_with_spin_orbit_eV": 2.79, "least_direct_gap_with_spin_orbit_eV": 3.03, "dimensions_of_bonding": 3, "is_polar": false, "nearest_neighbours_Å": {"Ac–O": 2.57, "Fr–O": 3.25}, "neighbours": {"Fr": "6 O at 3.25 Å [FrO₆ trigonal prism]", "Ac": "6 O at 2.57 Å [AcO₆ octahedron, angles 80 to 100°]", "O": "3 Ac at 2.57 Å and 3 Fr at 3.25 Å"}, "shortest_distances_of_other_pairs_Å": {"Fr–Fr": 3.92, "Ac–Ac": 3.92}, "lowest_mixture_of_other_formulas": [{"formula": "Ac2O3", "space_group": "P-3m1", "share_of_atoms": 0.625, "formation_energy_eV_per_atom": -3.6, "structure_is_from": "the Materials Project"}, {"formula": "Fr2O", "space_group": "R-3m", "share_of_atoms": 0.375, "formation_energy_eV_per_atom": -1.058, "structure_is_by_analogy": true}], "energy_above_that_mixture_meV_per_atom": -29}, "notes_on_the_results": {"notes": ["Through its 6 O, Ac shares edges with 6 Ac. That count leaves out Fr.", "The relaxed crystal is itself among the listed phases, one built by analogy with a form of CsLaO₂.", "Francium and actinium have no stable isotopes, so this crystal is radioactive.", "No moments survive from a start with parallel spins.", "The band gap is indirect, from M to Γ. The least direct gap lies at M."]}, "run_times": {"relaxation_and_ground_state": ["The learned potential PET-MAD, first guess at the structure, which DFT may not use (8 atoms): 10 s on 4 vCPUs (Intel Xeon).", "r²SCAN single point, 3 runs (8 atoms): from 8 s (50 k-points) to 31 s (72 k-points, spin-polarised) on 4 vCPUs (Intel Xeon), summing to 54 s.", "r²SCAN relaxation (8 atoms, 72 k-points, 6 steps): 67 s on 4 vCPUs (Intel Xeon).", "r²SCAN single point with band energies, 3 runs (8 atoms, 72 k-points): from 12 s (bands at 10 k-points) to 23 s (bands at 56 k-points) on 4 vCPUs (Intel Xeon), summing to 52 s.", "r²SCAN+SOC single point with band energies (8 atoms, 50 k-points, bands at 8 k-points): 85 s on 4 vCPUs (Intel Xeon).", "r²SCAN+SOC single point with band energies (8 atoms, 50 k-points, with a search for the band edges over many further k-points): 53 s on 16 vCPUs (AMD EPYC).", "Together these used 32 vCPU-minutes."]}}